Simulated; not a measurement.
{"formula": "Y3Pd2In2", "space_group": "Cmmm", "property": "Bader charges", "method": {"name": "r²SCAN, with Bader's analysis of the density", "program": "our DFT code", "known_error": "In our tests on over 100 crystals, our DFT code's and VASP's mean charges of an element differed by 0.01 e in the median, and by about 0.3 e at most, in perchlorates, where our DFT code's match a calculation with all the electrons."}, "notes": ["Sites are numbered by element in the order of the structure's list, and are given only where an element's atoms differ by 0.05 e or more.", "A Bader charge is not an oxidation state: in a salt it's usually smaller, and in an alloy it also counts how the atoms share the space.", "Our own script averages the atoms' charges, and gives any maximum of the density on a bond between two like atoms of a non-metal or metalloid to those atoms.", "Electrons between the atoms, as in an electride, count as an atom's unless the density has a maximum there."], "caution": "The crystal's structure or ground state is in some doubt; see the notes after the results.", "structure": {"cell": {"a": 3.998, "b": 22.638, "c": 3.678}, "sites": [["Y", "2a", 0, 0, 0], ["Y", "4i", 0, 0.1701, 0], ["Pd", "4j", 0, 0.2905, 0.5], ["In", "4j", 0, 0.4163, 0.5]], "relaxed_in": "r²SCAN", "starting_structure": "a calculated one from the Alexandria database"}, "values": {"mean_charges_e": {"Y": 1.6, "Pd": -1.26, "In": -1.13}, "charges_of_unlike_sites_e": {"Y1": 1.45, "Y2": 1.67}, "mean_basin_volumes_Å3": {"Y": 17.0, "Pd": 23.9, "In": 33.7}}, "ground_state": {"method": "r²SCAN", "program": "our DFT code", "energy_above_hull_meV_per_atom": 51, "magnetic_order": "ferromagnetic", "kind_of_order_is_decided_in_this_method": false}, "notes_on_the_results": {"notes": ["The remaining notes are on the crystal's structure and ground state.", "The magnetic order is undecided, since the lowest states are too close to rank with confidence. DFT often gives a metal weak moments that the real one lacks, so this one's may not be real."]}, "run_times": {"this_property": ["Our DFT code, r²SCAN single point with Bader charges (7 atoms, 640 k-points, spin-polarised): 33 s on 16 vCPUs (AMD EPYC)."]}}